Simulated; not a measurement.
{"formula": "Hf2TaRu5B2", "space_group": "P4/mbm", "property": "plasma frequency and Fermi velocity", "method": {"name": "r²SCAN", "program": "The DFT code and BoltzTraP2 26.3.1", "known_error": "In our tests on 28 metals, its plasma frequencies missed the measured ones by 13% in the median and were mostly too high, most of all in the magnets Fe and FeSn, at 1.7 and 2.6 times the measured."}, "notes": ["BoltzTraP2 interpolated the bands from 539 irreducible k-points. The sums over the Fermi surface are at 300 K, without spin–orbit coupling. The plasma frequency is Drude's, unscreened. All electrons are taken to have one mean free path λ, which isn't calculated. Correlations that make electrons heavier are left out."], "values": {"plasma_frequency_eV": 2.7, "rms_fermi_velocity_1e5_m_per_s": 3.57, "resistivity_times_mean_free_path_1e-16_ohm_m2": 25.7, "lowest_plasma_frequency_eV": 2.64, "highest_plasma_frequency_eV": 2.82, "resistivity_times_mean_free_path_along_best_axis_1e-16_ohm_m2": 21.6, "resistivity_times_mean_free_path_along_worst_axis_1e-16_ohm_m2": 28.4}, "structure": {"cell": {"a": 9.412, "c": 3.083}, "sites": [["Hf", "4g", 0.1759, 0.6759, 0], ["Ta", "2a", 0, 0, 0], ["Ru", "2c", 0, 0.5, 0.5], ["Ru", "8j", 0.0704, 0.2179, 0.5], ["B", "4g", 0.3789, 0.8789, 0]], "relaxed_in": "r²SCAN", "starting_structure": "a calculated one from the Alexandria database"}, "ground_state": {"method": "r²SCAN", "program": "dft", "energy_above_hull_meV_per_atom": 0, "magnetic_order": "none"}, "notes_on_the_results": {"notes": ["The plasma frequency is 2.64 eV in the ab plane and 2.82 along c, with a root mean square of 2.70. On their own k-mesh, these sums have 0.30 states per eV and atom at the Fermi level.", "The resistivity times λ is 28.4 × 10⁻¹⁶ Ω m² in the ab plane and 21.6 along c, with a harmonic mean of 25.7."]}, "run_times": {"this_property": ["r²SCAN single point with band energies, 7 runs (20 atoms, 162 k-points): from 24 s (bands at 42 k-points) to 2.2 min (bands at 320 k-points) on 16 vCPUs (Intel Xeon), summing to 8.7 min.", "BoltzTraP2, band interpolation and Boltzmann transport, 4 runs (20 atoms): from 3 s (11 bands, 42 irreducible k-points) to 5 s (10 bands, 539 irreducible k-points) on 4 vCPUs (AMD EPYC), summing to 15 s.", "Together these used 2.3 vCPU-hours."]}}